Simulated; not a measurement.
{"formula": "ZrPdPt4", "space_group": "C2/m", "property": "plasma frequency and Fermi velocity", "method": {"name": "r²SCAN", "program": "The DFT code and BoltzTraP2 26.3.1", "known_error": "In our tests on 28 metals, its plasma frequencies missed the measured ones by 13% in the median and were mostly too high, most of all in the magnets Fe and FeSn, at 1.7 and 2.6 times the measured."}, "notes": ["BoltzTraP2 interpolated the bands from 1810 irreducible k-points. The sums over the Fermi surface are at 300 K, without spin–orbit coupling. The plasma frequency is Drude's, unscreened. All electrons are taken to have one mean free path λ, which isn't calculated. Correlations that make electrons heavier are left out."], "values": {"plasma_frequency_eV": 4.65, "rms_fermi_velocity_1e5_m_per_s": 4.87, "resistivity_times_mean_free_path_1e-16_ohm_m2": 12.3, "lowest_plasma_frequency_eV": 4.19, "highest_plasma_frequency_eV": 5.31, "resistivity_times_mean_free_path_along_best_axis_1e-16_ohm_m2": 10.4, "resistivity_times_mean_free_path_along_worst_axis_1e-16_ohm_m2": 14.0}, "structure": {"cell": {"a": 4.902, "b": 8.563, "c": 4.876, "beta": 110.25}, "sites": [["Zr", "2a", 0, 0, 0], ["Pd", "2d", 0, 0.5, 0.5], ["Pt", "4g", 0, 0.3349, 0], ["Pt", "4h", 0, 0.1682, 0.5]], "relaxed_in": "r²SCAN", "starting_structure": "a calculated one from the Alexandria database"}, "ground_state": {"method": "r²SCAN", "program": "dft", "energy_above_hull_meV_per_atom": 92, "magnetic_order": "none"}, "notes_on_the_results": {"notes": ["The plasma frequency is 5.31 eV along [101], 4.36 along [10−1] and 4.19 along b, with a root mean square of 4.65. On their own k-mesh, these sums have 0.56 states per eV and atom at the Fermi level.", "The resistivity times λ is 10.4 × 10⁻¹⁶ Ω m² at 2° from [101], 13.2 at 2° from [10−1] and 14.0 along b, with a harmonic mean of 12.3."]}, "run_times": {"this_property": ["r²SCAN single point with band energies, 6 runs (6 atoms, 8×8×8 k-mesh): from 5 s (bands at 251 k-points) to 17 s (bands at 905 k-points) on 16 vCPUs, summing to 49 s.", "BoltzTraP2, band interpolation and Boltzmann transport, 3 runs (6 atoms, 7 bands): from 8 s (251 irreducible k-points) to 30 s (1,810 irreducible k-points) on 4 vCPUs (AMD EPYC), summing to 46 s.", "Together these used 16 vCPU-minutes."]}}